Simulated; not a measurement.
{"layers_of": "SiH3", "formula": "SiH3", "series": "Only the coverage changes.", "face": "Mo(110)", "about": "Part of a network of reactions for the thermal atomic layer deposition of Mo on itself. The slab was cut from the crystal at rev-vdW-DF2's lattice (a = 3.149 Å), and is 6.7 Å thick, with its lowest 50% of atoms held. In rev-vdW-DF2's tests of this slab with Cl, CO and an adatom, a finer k-mesh than the energies' moved an energy of adsorption by up to 0.03 eV (1.5%), a wider cell (where the site was the same) by 0.02 eV (0.8%), and more held layers by 0.02 eV (0.9%), where the percentages are of those energies' mean size. ", "method": "Plane-wave PAW DFT in our DFT code. rev-vdW-DF2 made the structures and vibrations, from starts that learned potentials proposed, and r²SCAN+rVV10, optB88-vdW and RPBE are single points on those structures. optB88-vdW is close kin to rev-vdW-DF2, so their agreement shows little. RPBE has no dispersion, so it binds large fragments too weakly, to the slab and to each other. A star marks what is adsorbed. Energies are electronic, with no zero-point energy unless they say so. PET-MAD ran with D3 dispersion. The slab is Mo64, with its lowest 32 atoms held, in a cell of 1.12 nm² by 22.5 Å, with a dipole correction. Its k-mesh is 2×2 shifted for structures and 3×3 for energies, which are extrapolated from a Gaussian smearing of 0.2 eV. Each energy had a search for lower electronic states. rev-vdW-DF2's also tested for a magnet, and the other methods have spin only where it found one. Each layer is the lowest that was found with every copy whole and touching the slab, and with no atom of the slab over about 1.8 Å from its site. It has to repeat with the cell, so an order that doesn't fit is missed. Copies may not come within bonding distance, of about 1.25 single bonds, except by metal, Si or B atoms, or as bare P. Nothing here tests a layer against breaking up, or against a compound of the film.", "known_errors": ["Against 9 binding energies of H, O and small molecules on Ru, Rh and Ir, derived from measurements, the mean absolute error was 0.33 eV (29% of the mean size) in rev-vdW-DF2, 0.49 (43%) in r²SCAN+rVV10, 0.33 (29%) in optB88-vdW and 0.29 (25%) in RPBE. In rev-vdW-DF2, all of them were too strong. RPBE's error is mostly that of NH₃ and two alkanes, which it binds too weakly or not at all. In rev-vdW-DF2, 7 differences between them of over 0.2 eV (0.61 on average) were 25% off, and 100% had the right sign. So rev-vdW-DF2 missed our pass mark (0.2 eV and 25%, with differences under 50% off and 85% right in sign). Trends between faces are barely tested. No measured case had a halogen, a precursor or a large ligand, or was on Mo or a compound.", "Against the 7 densest layers seen in vacuum on Ru and Rh, the mean absolute error was 0.10 of a layer (17% of the mean size) in rev-vdW-DF2, 0.14 (23%) in r²SCAN+rVV10, 0.10 (17%) in optB88-vdW and 0.08 (14%) in RPBE. Ours end where one more molecule binds by under 30 kT, partly at assumed temperatures, and Cl's and Br's were 56% and 31% too dense in rev-vdW-DF2, though slow sticking may limit the measured ones. Against 2 measured falls of binding with coverage on Ru, the mean absolute error was 0.18 eV (41% of the mean size) in rev-vdW-DF2, 0.15 (34%) in r²SCAN+rVV10, 0.18 (40%) in optB88-vdW and 0.07 (16%) in RPBE. So rev-vdW-DF2 met our pass mark (20% in the layers, and 0.2 eV and 50% in the falls). No measured case was of a large ligand, or on Mo or a compound.", "For 42 random fragments and faces, a search twice as long from another seed differed by 0.010 eV a copy on average over 216 counts (4% of their mean change with coverage), and 0.24 at worst, where no atom of the slab had moved by over 0.8 Å. Where one had, it was 0.037 eV a copy on average over 69 counts (11% of their mean change with coverage), and 0.23 at worst.", "In 54 random cases with no spin in the narrower cells, VASP's r²SCAN+rVV10 gave the changes in a copy's mean energy with coverage within 0.011 eV of this program's on average (2.4% of their mean size), and 0.05 eV at worst."], "search": "At each count the learned potential PET-MAD began 80 to 96 relaxations, of ordered and random arrangements and of changes to the lowest. Another learned potential also ranked the lowest, with short anneals. DFT relaxed up to 4 of each count, and a lower one may exist.", "reaction": "SiH4(g) → SiH3* + 0.5 H2(g)", "how_to_read": "A further copy's energy is the mean for those added since the row before. Structures have z from the clean slab's highest atom, and leave out H. Distances between copies leave out H. Only the last listed copy vibrates, with everything else still, and it needn't be a typical one.", "clean_face_in_rev-vdW-DF2": {"sides_Å": [[10.91, 0.0], [-3.64, 10.28]], "repeats_of_its_smallest_cell": 16, "work_function_eV": 4.84, "highest_atoms_Å": "Mo 0.00 0.00 -2.14; Mo -0.91 2.57 -2.14; Mo -1.82 5.14 -2.14; Mo -2.73 7.71 -2.14; Mo 2.73 0.00 -2.14; Mo 1.82 2.57 -2.14; Mo 0.91 5.14 -2.14; Mo 0.00 7.71 -2.14; Mo 5.45 0.00 -2.14; Mo 4.54 2.57 -2.14; Mo 3.64 5.14 -2.14; Mo 2.73 7.71 -2.14; Mo 8.18 0.00 -2.14; Mo 7.27 2.57 -2.14; Mo 6.36 5.14 -2.14; Mo 5.45 7.71 -2.14; Mo 0.91 1.28 0.00; Mo 0.00 3.86 0.00; Mo -0.91 6.43 0.00; Mo -1.82 9.00 0.00; Mo 3.64 1.29 0.00; Mo 2.73 3.86 0.00; Mo 1.82 6.43 0.00; Mo 0.91 9.00 0.00; Mo 6.36 1.29 0.00; Mo 5.45 3.86 0.00; Mo 4.54 6.43 0.00; Mo 3.64 9.00 0.00; Mo 9.09 1.29 0.00; Mo 8.18 3.86 0.00; Mo 7.27 6.43 0.00; Mo 6.36 9.00 0.00"}, "layers": [{"copies": 1, "per_nm²": 0.9, "each_further_copy_eV": {"rev-vdW-DF2": -2.11, "r²SCAN+rVV10": -2.36, "optB88-vdW": -1.96, "RPBE": -1.59, "range": "0.77 eV, 38% of their mean size (0.40 eV without RPBE)", "signs": "agree"}, "in_rev-vdW-DF2": {"copies_by_their_bonds": {"H to 1 Mo (×2); Si to 3 Mo": 1}, "bonds_to_the_slab_Å": {"H–Mo": "1.85 to 1.86", "Si–Mo": "2.51 to 2.57"}, "mean_bader_charge_e": -0.5, "work_function_eV": 4.77, "largest_move_of_a_slab_atom_Å": 0.12, "the_last_copy's_wavenumbers_cm-1": "178 197 323 390 506 532 594 994 1185 1443 1447 2129", "structure_Å": "Si -3.12 8.05 1.91"}}, {"copies": 2, "per_nm²": 1.8, "each_further_copy_eV": {"rev-vdW-DF2": -2.32, "r²SCAN+rVV10": -2.6, "optB88-vdW": -2.14, "RPBE": -1.76, "range": "0.84 eV, 38% of their mean size (0.46 eV without RPBE)", "signs": "agree"}, "mean_of_all_copies_eV": {"rev-vdW-DF2": -2.22, "r²SCAN+rVV10": -2.48, "optB88-vdW": -2.05, "RPBE": -1.68}, "in_rev-vdW-DF2": {"copies_by_their_bonds": {"H to 1 Mo (×2); Si to 3 Mo": 2}, "bonds_to_the_slab_Å": {"H–Mo": "1.85 to 1.86", "Si–Mo": "2.48 to 2.61"}, "to_the_nearest_other_copy_Å": "3.07", "mean_bader_charge_e": -0.46, "work_function_eV": 4.68, "largest_move_of_a_slab_atom_Å": 0.11, "the_last_copy's_wavenumbers_cm-1": "181 221 338 370 549 565 620 1047 1134 1422 1474 2125", "structure_Å": "Si 2.25 2.31 1.91; Si 4.02 4.83 1.91"}}, {"copies": 3, "per_nm²": 2.7, "each_further_copy_eV": {"rev-vdW-DF2": -2.09, "r²SCAN+rVV10": -2.32, "optB88-vdW": -1.94, "RPBE": -1.51, "range": "0.81 eV, 41% of their mean size (0.38 eV without RPBE)", "signs": "agree"}, "mean_of_all_copies_eV": {"rev-vdW-DF2": -2.18, "r²SCAN+rVV10": -2.43, "optB88-vdW": -2.01, "RPBE": -1.62}, "in_rev-vdW-DF2": {"copies_by_their_bonds": {"H to 1 Mo (×2); Si to 3 Mo": 3}, "bonds_to_the_slab_Å": {"H–Mo": "1.86 to 1.87", "Si–Mo": "2.47 to 2.59"}, "to_the_nearest_other_copy_Å": "3.18 to 4.99", "mean_bader_charge_e": -0.46, "work_function_eV": 4.66, "largest_move_of_a_slab_atom_Å": 0.14, "the_last_copy's_wavenumbers_cm-1": "183 218 340 439 528 572 612 1031 1236 1427 1443 2125", "structure_Å": "Si 6.82 4.88 1.91; Si 0.46 7.47 1.92; Si 1.36 10.52 1.92"}}, {"copies": 4, "per_nm²": 3.6, "each_further_copy_eV": {"rev-vdW-DF2": -2.24, "r²SCAN+rVV10": -2.55, "optB88-vdW": -2.03, "RPBE": -1.65, "range": "0.90 eV, 43% of their mean size (0.52 eV without RPBE)", "signs": "agree"}, "mean_of_all_copies_eV": {"rev-vdW-DF2": -2.19, "r²SCAN+rVV10": -2.46, "optB88-vdW": -2.02, "RPBE": -1.63}, "in_rev-vdW-DF2": {"copies_by_their_bonds": {"H to 1 Mo (×2); Si to 3 Mo": 2, "H to 1 Mo (×2); Si to 4 Mo": 2}, "bonds_to_the_slab_Å": {"H–Mo": "1.84 to 1.87", "Si–Mo": "2.46 to 3.15"}, "to_the_nearest_other_copy_Å": "3.05", "mean_bader_charge_e": -0.45, "work_function_eV": 4.52, "largest_move_of_a_slab_atom_Å": 0.15, "the_last_copy_is_bonded": "H to 1 Mo (×2); Si to 4 Mo", "the_last_copy's_wavenumbers_cm-1": "174 227 340 408 568 598 626 1091 1151 1395 1476 2125", "structure_Å": "Si 7.91 7.95 1.94; Si 2.46 7.95 1.94; Si 2.34 0.19 1.93; Si 7.79 0.19 1.93"}}, {"copies": 5, "per_nm²": 4.5, "each_further_copy_eV": {"rev-vdW-DF2": -2.01, "r²SCAN+rVV10": -2.23, "optB88-vdW": -1.84, "RPBE": -1.34, "range": "0.89 eV, 48% of their mean size (0.39 eV without RPBE)", "signs": "agree"}, "mean_of_all_copies_eV": {"rev-vdW-DF2": -2.16, "r²SCAN+rVV10": -2.41, "optB88-vdW": -1.98, "RPBE": -1.57}, "in_rev-vdW-DF2": {"copies_by_their_bonds": {"H to 1 Mo (×2); Si to 4 Mo": 3, "H to 1 Mo (×2); Si to 3 Mo": 2}, "bonds_to_the_slab_Å": {"H–Mo": "1.83 to 1.88", "Si–Mo": "2.46 to 3.18"}, "to_the_nearest_other_copy_Å": "3.01 to 3.52", "mean_bader_charge_e": -0.44, "work_function_eV": 4.51, "largest_move_of_a_slab_atom_Å": 0.14, "the_last_copy_is_bonded": "H to 1 Mo (×2); Si to 4 Mo", "the_last_copy's_wavenumbers_cm-1": "172 228 339 405 569 605 625 1145 1156 1377 1474 2125", "structure_Å": "Si 4.11 4.83 1.95; Si 7.90 7.96 1.95; Si 2.49 7.96 1.93; Si 2.33 0.20 1.94; Si 7.83 0.16 1.94"}}, {"copies": 6, "per_nm²": 5.3, "each_further_copy_eV": {"rev-vdW-DF2": -1.92, "r²SCAN+rVV10": -2.13, "optB88-vdW": -1.75, "RPBE": -1.23, "range": "0.90 eV, 51% of their mean size (0.38 eV without RPBE)", "signs": "agree"}, "mean_of_all_copies_eV": {"rev-vdW-DF2": -2.12, "r²SCAN+rVV10": -2.37, "optB88-vdW": -1.94, "RPBE": -1.51}, "in_rev-vdW-DF2": {"copies_by_their_bonds": {"H to 1 Mo (×2); Si to 4 Mo": 4, "H to 1 Mo (×2); Si to 3 Mo": 2}, "bonds_to_the_slab_Å": {"H–Mo": "1.85 to 1.88", "Si–Mo": "2.46 to 3.19"}, "to_the_nearest_other_copy_Å": "3.01 to 3.51", "mean_bader_charge_e": -0.42, "work_function_eV": 4.5, "largest_move_of_a_slab_atom_Å": 0.12, "the_last_copy_is_bonded": "H to 1 Mo (×2); Si to 4 Mo", "the_last_copy's_wavenumbers_cm-1": "172 232 339 462 566 596 619 1151 1242 1374 1461 2121", "structure_Å": "Si -1.33 4.86 1.98; Si 4.12 4.86 1.98; Si 7.94 7.96 1.95; Si 2.49 7.96 1.95; Si 2.36 0.18 1.94; Si 7.81 0.17 1.94"}}, {"copies": 7, "per_nm²": 6.2, "each_further_copy_eV": {"rev-vdW-DF2": -1.04, "r²SCAN+rVV10": -1.3, "optB88-vdW": -0.72, "RPBE": -0.32, "range": "0.98 eV, 116% of their mean size (0.58 eV without RPBE)", "signs": "agree"}, "mean_of_all_copies_eV": {"rev-vdW-DF2": -1.96, "r²SCAN+rVV10": -2.21, "optB88-vdW": -1.77, "RPBE": -1.34}, "in_rev-vdW-DF2": {"copies_by_their_bonds": {"H to 1 Mo (×2); Si to 3 Mo": 6, "H to 1 Mo (×2); Si to 4 Mo": 1}, "bonds_to_the_slab_Å": {"H–Mo": "1.80 to 1.90", "Si–Mo": "2.41 to 3.02"}, "to_the_nearest_other_copy_Å": "2.99 to 3.67", "mean_bader_charge_e": -0.4, "work_function_eV": 4.23, "largest_move_of_a_slab_atom_Å": 0.22, "the_last_copy_is_bonded": "H to 1 Mo (×2); Si to 3 Mo", "the_last_copy's_wavenumbers_cm-1": "198 215 333 460 552 573 617 1219 1294 1388 1432 2110", "structure_Å": "Si -0.20 7.87 1.94; Si 9.63 2.92 1.93; Si 5.11 2.35 1.96; Si 3.36 7.49 1.98; Si -1.55 10.56 2.00; Si 1.21 4.56 1.97; Si 7.64 8.05 1.98"}}, {"copies": 8, "per_nm²": 7.1, "each_further_copy_eV": {"rev-vdW-DF2": 0.1, "r²SCAN+rVV10": 0.02, "optB88-vdW": 0.34, "RPBE": 0.84, "range": "0.82 eV, 252% of their mean size (0.32 eV without RPBE)", "signs": "too near zero to tell"}, "mean_of_all_copies_eV": {"rev-vdW-DF2": -1.71, "r²SCAN+rVV10": -1.93, "optB88-vdW": -1.5, "RPBE": -1.07}, "in_rev-vdW-DF2": {"copies_by_their_bonds": {"H to 1 Mo (×2); Si to 4 Mo": 6, "H to 1 Mo (×2); Si to 3 Mo": 1, "H to 1 Mo; Si to 2 Mo": 1}, "bonds_to_the_slab_Å": {"H–Mo": "1.81 to 1.91", "Si–Mo": "2.44 to 3.13"}, "to_the_nearest_other_copy_Å": "2.85 to 3.06", "contacts_of_bonding_length_between_copies": {"Si–Si": 1}, "mean_bader_charge_e": -0.37, "work_function_eV": 4.22, "largest_move_of_a_slab_atom_Å": 0.25, "the_last_copy_is_bonded": "H to 1 Mo; Si to 2 Mo", "the_last_copy's_wavenumbers_cm-1": "162 210 287 427 555 642 718 973 1281 1490 2046 2074", "structure_Å": "Si -0.68 9.86 1.95; Si 10.16 2.15 1.95; Si -1.40 5.16 1.95; Si 5.98 -0.07 1.92; Si 2.28 2.57 1.95; Si 3.10 7.28 1.95; Si 6.53 4.86 1.95; Si 6.79 7.67 2.35"}}], "denser_layers": "With 9 copies PET-MAD's relaxations left no such layer: a copy broke up (32 starts). DFT didn't try that count. So the last row is where the search ended, and a real layer may saturate before or after it.", "lower_structures": ["In rev-vdW-DF2, with 4 in the cell, a start in which a copy broke up ended 0.23 eV a cell lower, so that layer is at best metastable.", "In rev-vdW-DF2, with 5 in the cell, a start in which a copy broke up ended 0.53 eV a cell lower, so that layer is at best metastable.", "In rev-vdW-DF2, with 6 in the cell, a start in which a copy broke up ended 0.41 eV a cell lower, so that layer is at best metastable.", "In rev-vdW-DF2, with 7 in the cell, a start in which a copy broke up ended 0.14 eV a cell lower, so that layer is at best metastable.", "In rev-vdW-DF2, with 8 in the cell, a start in which a copy broke up ended 0.45 eV a cell lower, so that layer is at best metastable."], "whether_the_methods_agree_on_further_copies": {"margin_eV": 0.05, "on_each_member's_sign": {"agree": 7, "disagree": 0, "too_close_to_tell": 1}, "on_each_pair's_order": {"agree": 26, "disagree": 0, "too_close_to_tell": 2}}, "run_times": ["a search for a fragment's layers with the learned potential PET-MAD (100 atoms): 1,668 s on 16 vCPUs (AMD EPYC).", "anneals by molecular dynamics, and relaxations with a learned potential, and not DFT, 8 runs (68 to 96 atoms): 98 to 136 s each on one shared H100.", "relaxations with a learned potential, and not DFT, 8 runs (68 to 96 atoms): 1 to 2 s each on one shared H100.", "rev-vdW-DF2 relaxation of a slab in our DFT code, 31 runs (64 to 96 atoms): 29 to 133 s each on 16 vCPUs (AMD EPYC).", "rev-vdW-DF2 single point on a slab in our DFT code, with a search for lower electronic states, 10 runs (64 to 96 atoms): 19 to 249 s each on 16 vCPUs (AMD EPYC).", "r²SCAN+rVV10 single point on a slab in our DFT code, with a search for lower electronic states, 9 runs (64 to 96 atoms): 105 to 150 s each on 16 vCPUs (AMD EPYC).", "optB88-vdW single point on a slab in our DFT code, with a search for lower electronic states, 9 runs (64 to 96 atoms): 31 to 46 s each on 16 vCPUs (AMD EPYC).", "RPBE single point on a slab in our DFT code, with a search for lower electronic states, 9 runs (64 to 96 atoms): 27 to 53 s each on 16 vCPUs (AMD EPYC).", "rev-vdW-DF2 force constants of an adsorbate by finite differences in our DFT code, 8 runs (68 to 96 atoms): 204 to 274 s each on 16 vCPUs (AMD EPYC)."]}